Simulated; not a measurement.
{"formula": "MgBeTe2", "space_group": "Pmn2_1", "property": "large polarons", "method": {"name": "r²SCAN+rVV10, by Fröhlich's model and Feynman's solution of it, from the band masses, the Born charges and the vibrations at Γ, with the response to a field in r²SCAN", "program": "dft", "known_error": "In our tests on six simple semiconductors and halides, the electrons' coupling lay within 20% of the value that follows from measurements in five (listed by Devreese, arXiv:cond-mat/0004497) and was half of it in CuCl (whose measured phonon we took from memory), and holes, edges of d or f bands and compounds of Pb, Bi or Po weren't tested."}, "notes": ["Spin–orbit coupling is left out. Where an edge is made of the levels of Te, other than s levels, it can change that carrier's mass severalfold, and the other values change with the mass.", "Masses are in electron masses, at the polar phonons' energy from each band edge, and α is the Fröhlich coupling. The model leaves out short-range forces, which can trap a carrier whatever its α.", "Here k is in the reciprocal vectors of the cell that is given.", "The remaining notes are on the crystal's structure and ground state.", "The gap in r²SCAN+rVV10 is typically 20 to 30% too narrow, by our tests.", "With spin–orbit coupling a gap in r²SCAN+rVV10 is usually too narrow, so it needn't be nearer the real one than the gap without."], "values": {"electron_frohlich_coupling": 0.485, "electron_polaron_binding_meV": 21, "electron_polaron_mass_m_e": 0.41, "hole_frohlich_coupling": 0.649, "hole_polaron_binding_meV": 29, "hole_polaron_mass_m_e": 0.62, "mean_longitudinal_polar_phonon_meV": 43}, "structure": {"cell": {"a": 4.21, "b": 8.663, "c": 6.021}, "sites": [["Mg", "2a", 0, 0.1397, 0], ["Be", "2a", 0, 0.6099, 0.0027], ["Te", "2a", 0, 0.3987, 0.2755], ["Te", "2a", 0, 0.8535, 0.2079]], "relaxed_in": "r²SCAN+rVV10", "starting_structure": "a calculated one from the Alexandria database"}, "ground_state": {"method": "r²SCAN+rVV10", "program": "dft", "energy_above_hull_meV_per_atom": 49, "magnetic_order": "none"}, "notes_on_the_results": {"notes": ["ε∞ is 5.95 and ε₀ is 8.05, and 1/ε∞ − 1/ε₀, as a mean over directions, is 0.0437. The longitudinal polar modes that screen most lie between 34 and 56 meV.", "Electrons, at Γ: the conductivity mass is 0.37, and α uses ⟨√m⟩² = 0.38. Summed over the polar modes, α is 0.49, and with a mean phonon of 43 meV the length √(ħ/2mω) is 15.1 Å. The polaron is bound by 21.2 meV, and its mass is 0.41. Another valley at the zone-boundary point k = (0.5, 0, 0), 0.15 eV further from the gap, is left out.", "Holes, at Γ: the conductivity mass is 0.52, and α uses ⟨√m⟩² = 0.70. Summed over the polar modes, α is 0.65, and with a mean phonon of 44 meV the length √(ħ/2mω) is 11.2 Å. The polaron is bound by 28.5 meV, and its mass is 0.62. With the band's anisotropy, the coupling adds to the polaron's mass, to first order, as α = 0.98 would in a round band. By direction and band, the masses run from about 0.17 to 6.2 or more, so one mass stands for them only roughly.", "Each band within 0.12 eV of an edge is calculated out to 0.4 Å⁻¹ from it, and interpolated smoothly between the calculated directions. The conductivity mass is from the carriers' mean squared speed in those bands, by Boltzmann's weights. Their kT is set to two fifths of the phonons' energy, so that a parabolic band's current would be carried at that energy.", "For the coupling and the range of masses, a band is taken as a parabola in each direction, which understates α and the polaron's mass where it flattens further out. Where it doesn't reach the phonons' energy, the parabola is fitted where it comes nearest to that, and is rough. In the coupling, a split-off band counts by its Boltzmann factor at 300 K, or is left out if it's over 0.04 eV away and flat in some direction. A polaron's mass is the conductivity mass times the factor that Feynman's whole solution gives for the ellipsoid that best fits its band."]}, "run_times": {"this_property": ["r²SCAN+rVV10 finite-difference Γ-point phonons with their ground state (8 atoms, 80 k-points): 45 s on 16 vCPUs (AMD EPYC).", "r²SCAN DFPT permittivity and Born charges with their ground state (8 atoms, 80 k-points, further k-points of its own for the field's response): 32 s on 16 vCPUs (AMD EPYC).", "r²SCAN+rVV10 single point with band energies, 4 runs (8 atoms, 54 k-points): from 10 s (bands at 17 k-points) to 15 s (bands at 56 k-points) on 4 vCPUs (AMD EPYC), summing to 45 s.", "Together these used 24 vCPU-minutes."]}}